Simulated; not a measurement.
{"formula": "Cu3ZnF7", "space_group": "R3m", "property": "lattice thermal conductivity", "of": {"temperature_K": 300}, "method": {"name": "harmonic phonons by finite displacements in r²SCAN", "program": "Our DFT code for the forces and phonopy 4.13 for the interpolation, with our own scripts for the force constants and sums", "known_error": "In our tests of r²SCAN, 11 of 136 crystals with a measured structure had an imaginary mode, and in 7 crystals whose lowest mode was at 20i to 73i cm⁻¹, VASP's lay within 9 cm⁻¹ of it."}, "notes": ["The electrons are smeared by 0.15 eV, which weakens any anomaly that comes from the Fermi surface.", "The k-points can move a metal's low modes far: in our tests a denser mesh raised one by half in one metal, and made a large imaginary one real in another.", "The spectrum is that of this magnetic state, and weak moments that the real metal lacks could hide an instability.", "The remaining notes are on the crystal's structure and ground state.", "Without a U, r²SCAN can turn an insulating oxide or halide with moments into a metal.", "r²SCAN can give a metal moments that are too large, or that the real one lacks, and can choose the wrong order."], "caution": "Some of these results are doubtful; see the notes after them.", "values": {"conductivity_W_per_m_K": null}, "structure": {"cell": {"a": 8.614, "c": 7.14}, "sites": [["Cu", "9b", 0.1251, 0.8749, 0], ["Zn", "3a", 0, 0, 0.5758], ["F", "3a", 0, 0, 0.8604], ["F", "9b", 0.2101, 0.7899, 0.2014], ["F", "9b", 0.2074, 0.7926, 0.7873]], "relaxed_in": "r²SCAN", "starting_structure": "a calculated one from the Alexandria database"}, "ground_state": {"method": "r²SCAN", "program": "our DFT code", "energy_above_hull_meV_per_atom": 159, "magnetic_order": "ferromagnetic"}, "notes_on_the_results": {"notes": ["No conductivity was calculated, since the Boltzmann equation needs every phonon to be real.", "The imaginary modes weren't calculated again with more k-points, although too few can make one where the bands are steep.", "There are imaginary modes at 4 of the 4 wavevectors that were calculated. The lowest calculated mode is 72i cm⁻¹ at Γ. It has 63% of its kinetic energy on Cu and 37% on F, and moves the atoms mostly perpendicular to c. F moves furthest. So in r²SCAN the crystal would distort at 0 K, but that functional can invent such a mode in a magnetic metal. In our test it gave a stable ferromagnet (hcp Co) a mode of about 250i cm⁻¹ in two codes, where PBEsol has a real one at 266 cm⁻¹."]}, "run_times": {"this_property": ["Our DFT code, r²SCAN single point, 63 runs (spin-polarised): from 33 s (11 atoms, 8×8×8 k-mesh) to 3.9 min (22 atoms, 256 k-points) on 16 vCPUs, summing to 2.3 h.", "phonopy, phonon spectrum and thermal properties from given force constants (11 atoms): 2 s on 4 vCPUs (Intel Xeon).", "phonopy, phonon density of states from given force constants (11 atoms): 2 s on 4 vCPUs (Intel Xeon).", "Together these used 36 vCPU-hours."]}}